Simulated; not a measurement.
{"formula": "Na2LiGaAs2", "space_group": "Cmce", "property": "refractive index and optical absorption", "method": {"name": "r²SCAN by independent particles, moved to HSE06's gap, without excitons, local fields, phonons or spin–orbit coupling", "program": "dft", "known_error": "In our tests on 54 crystals with direct gaps over 1.2 eV, it missed the refractive index measured below the gap by 3% on average, while Abbe numbers were about a quarter too high, and absorption near the edge was often only half the measured."}, "notes": ["The onsets share the error of HSE06's gap. In our tests on 150 semiconductors to which it gave 1 to 4 eV, HSE06 missed the measured gap by 0.3 eV on average, and was up to about 1 eV too narrow in ionic ones.", "The remaining notes are on the crystal's structure and ground state.", "The gap in r²SCAN is typically 20 to 30% too narrow, by our tests."], "caution": "Some of these results are doubtful; see the notes after them.", "values": {"refractive_index_at_long_wavelengths": 2.9, "electronic_permittivity": 8.42, "refractive_index_at_589_nm": 3.51, "refractive_index_at_589_nm_by_polarisation": {"along a": 3.7, "along b": 3.33, "along c": 3.5}, "birefringence_at_long_wavelengths": 0.204, "birefringence_at_589_nm": 0.378, "abbe_number": null, "onset_of_direct_absorption_at_1_per_μm_eV": 1.62, "onset_above_band_gap_eV": 0.12, "onset_of_direct_absorption_at_10_per_μm_eV": 2.37, "direct_absorption_at_589_nm_per_μm": 4.9, "efficiency_of_an_ideal_solar_cell_0.5_μm_thick_by_direct_absorption_percent": 27.4}, "structure": {"cell": {"a": 12.007, "b": 13.967, "c": 5.879}, "sites": [["Na", "8e", 0.25, 0.1774, 0.25], ["Na", "8f", 0, 0.1758, 0.7204], ["Li", "8d", 0.3805, 0, 0], ["Ga", "8d", 0.1317, 0, 0], ["As", "8e", 0.25, 0.3931, 0.25], ["As", "8f", 0, 0.1065, 0.2176]], "relaxed_in": "r²SCAN", "starting_structure": "a measured one from the Crystallography Open Database"}, "ground_state": {"method": "r²SCAN", "program": "dft", "energy_above_hull_meV_per_atom": 0, "magnetic_order": "none"}, "notes_on_the_results": {"notes": ["Every transition is moved up by 0.18 eV, which makes the least direct gap 1.50 eV, as in HSE06. That is also its band gap.", "The transition across r²SCAN's least direct gap, at Γ, is allowed: its Kane energy 2|p|²/m is 2.73 eV, as a mean over polarisations (0.00 along a, 0.00 along b and 8.2 along c). Another strong transition lies only 0.09 eV higher, and isn't counted.", "Some polarisation reaches 1 per μm at 1.54 eV, and at 1.97 eV all of them do, a spread of 0.43 eV. By axis, it is first reached at 1.63 eV along a, 1.97 eV along b and 1.54 eV along c.", "Up to 9 eV, the mean ε₂, smoothed, has a peak of 14 at 4.2 eV.", "Light of 589 nm lies above the direct gap, so the index there is the real part of a complex one, which we haven't tested and which can change fast with the wavelength. The mean index rises by 0.3981 from 656 to 486 nm, for an Abbe number of 6.3, which doesn't count, since the crystal absorbs at or near those wavelengths.", "Sunlight (AM1.5G) offers 28.8 mA/cm² above the band gap of 1.50 eV, of which a film 500 nm thick on a mirror, with no reflection at its front, absorbs 24.8. With only the radiative loss of a perfect absorber with that gap, a film's efficiency would be 27.4%.", "Spin–orbit coupling, which is left out, narrows the band gap by 0.06 eV, and may move the onsets by as much."]}, "run_times": {"this_property": ["HSE06 single point with band energies (24 atoms, 45 k-points, bands at 4 k-points): 42 s on 32 vCPUs (AMD EPYC).", "r²SCAN single point with independent-particle optics, 2 runs (24 atoms, 32 k-points): 31 s (1 k-point for the optics, 34 empty bands) and 13 min (94 empty bands) on 4 vCPUs (AMD EPYC).", "Together these used 76 vCPU-minutes."]}}